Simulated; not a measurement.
{"formula": "Y2ZnO4", "space_group": "C2/m", "property": "electronic permittivity and Born charges", "method": {"name": "HSE06 perturbation theory, with the ions held, on the structure from r²SCAN", "program": "dft", "known_error": "In our tests of HSE06 on 19 crystals without moments, the electronic permittivity was typically 2% from the measured one, and at worst 35% too low."}, "notes": ["The indices and the reflectance, at normal incidence, hold well below the gap and above the vibrations, and the polarisability is by Clausius and Mossotti's relation. A single permittivity is a mean over directions, and the single index and the reflectance follow from the mean electronic permittivity. The principal indices are listed lowest first, and the birefringence is their spread.", "Tensors have x along a and y in the plane of a and b, and a Born tensor is that of the atom at its site's listed position, with a row for each direction of the field. An element's sites are numbered in the structure's order.", "The structure's stability wasn't tested in HSE06.", "The remaining notes are on the crystal's structure and ground state.", "The gap in r²SCAN is typically 20 to 30% too narrow, by our tests."], "values": {"electronic_permittivity": 3.57, "refractive_index": 1.89, "principal_refractive_indices": [1.856, 1.896, 1.914], "birefringence": 0.059, "reflectance_below_the_gap": 0.095, "electronic_polarisability_Å3_per_formula_unit": 10.8, "electronic_permittivity_tensor": [[3.58, 0, -0.11], [0, 3.6, 0], [-0.11, 0, 3.52]], "born_charges_e": [{"site": "Y1", "mean": 3.5, "tensor": [[3.75, 0, -0.16], [0, 3.49, 0], [0, 0, 3.24]]}, {"site": "Y2", "mean": 3.67, "tensor": [[3.2, 0, 0.17], [0, 3.78, 0], [0.13, 0, 4.02]]}, {"site": "Zn", "mean": 1.93, "tensor": [[2.15, 0, -0.34], [0, 1.84, 0], [-0.4, 0, 1.78]]}, {"site": "O1", "mean": -2.4, "tensor": [[-2.5, 0, -0.03], [0, -2.39, 0], [-0.14, 0, -2.32]]}, {"site": "O2", "mean": -2.37, "tensor": [[-2.37, 0, 0.14], [0, -2.67, 0], [0.17, 0, -2.07]]}, {"site": "O3", "mean": -2.19, "tensor": [[-1.78, 0, 0.23], [0, -1.9, 0], [0.5, 0, -2.89]]}, {"site": "O4", "mean": -2.12, "tensor": [[-2.47, 0, -0.02], [0, -2.15, 0], [-0.26, 0, -1.76]]}]}, "structure": {"cell": {"a": 13.357, "b": 3.541, "c": 9.724, "beta": 121.08}, "sites": [["Y", "4i", 0.1132, 0, 0.4517], ["Y", "4i", 0.3433, 0, 0.1874], ["Zn", "4i", 0.349, 0, 0.7898], ["O", "4i", 0.0809, 0, 0.6544], ["O", "4i", 0.2548, 0, 0.3677], ["O", "4i", 0.298, 0, 0.9326], ["O", "4i", 0.4546, 0, 0.7211]], "relaxed_in": "r²SCAN", "starting_structure": "a guess, made by putting other elements into another crystal's structure, and relaxing or resizing it with learned potentials"}, "ground_state": {"method": "r²SCAN", "program": "dft", "energy_above_hull_meV_per_atom": 63, "magnetic_order": "none"}, "run_times": {"this_property": ["HSE06 single point (14 atoms, 24 k-points): 10 s on 16 vCPUs (AMD EPYC).", "HSE06 DFPT permittivity and Born charges with their ground state (14 atoms, 24 k-points, further k-points of its own for the field's response): 48 s on 16 vCPUs (AMD EPYC).", "Together these used 15 vCPU-minutes."]}}